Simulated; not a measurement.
{"formula": "MnCO3", "space_group": "R-3c", "property": "band gap and magnetic moments under pressure", "method": {"name": "r²SCAN+U (U = 1.7 eV on Mn), from cells of slightly less and more volume with the shape and atoms relaxed, at 0 K", "program": "dft", "known_error": "In our tests of r²SCAN on nine mostly stiff crystals without moments, the gap's dE/d ln V was on average 1.0 eV from the measured one and its dE/dP 7 meV per GPa, though a soft crystal's error per GPa can be many times that, and those tests say nothing of a magnet's slopes."}, "notes": ["The remaining notes are on the crystal's structure and ground state.", "In our tests on oxides of divalent Mn or Ni, the gap in r²SCAN with a U was mostly too narrow, by up to 1.8 eV.", "r²SCAN+U can choose the wrong magnetic order, or give one to a crystal that really has none."], "structure": {"cell": {"a": 4.788, "c": 15.629}, "sites": [["Mn", "6b", 0, 0, 0], ["C", "6a", 0, 0, 0.25], ["O", "18e", 0.2686, 0, 0.25]], "relaxed_in": "r²SCAN+U (U = 1.7 eV on Mn)", "starting_structure": "a measured one from the Crystallography Open Database"}, "values": {"gap_slope_with_pressure_meV_per_GPa": -37.1, "gap_slope_with_log_volume_eV": 3.9, "least_direct_gap_slope_with_log_volume_eV": 5.7, "log_moment_slope_with_log_volume": 0.08, "hydrostatic_bulk_modulus_GPa": 105}, "measured": ["The measured bulk modulus is 108 GPa (quoted by Chuliá-Jordán et al., The Journal of Physical Chemistry C, 2020).", "Crystals usually soften as they warm, so a modulus that is measured at room temperature tends to lie below the true one at 0 K.", "Measured: bulk modulus 114 GPa (rhodochrosite, 300 K).", "Measured: bulk modulus 107 GPa."], "ground_state": {"method": "r²SCAN+U", "program": "dft", "energy_above_hull_meV_per_atom": 0, "band_gap_eV": 4.32, "magnetic_order": "antiferromagnetic"}, "notes_on_the_results": {"notes": ["With 2% less and more volume (steps of 0.02 in ln V), and the shape and atoms relaxed, in the same magnetic order, the pressure changes by +2.19 and −2.01 GPa, which is a bulk modulus of 105 GPa. Each 1% of volume changes a by 0.20% and c by 0.61%.", "The r²SCAN+U gap changes by −82 meV when squeezed and by +74 meV when stretched, so dE/d ln V is 3.90 eV and dE/dP is −37.1 meV per GPa.", "The least direct gap changes by −117 meV when squeezed and by +111 meV when stretched, so its dE/d ln V is 5.70 eV and its dE/dP is −54.3 meV per GPa.", "The integral of the spin density's size, which is 0.97 μB per atom, changes by −0.17% when squeezed and by +0.16% when stretched, so d ln m/d ln V is 0.08."]}, "run_times": {"this_property": ["r²SCAN+U relaxation in a fixed cell, 5 runs (10 atoms, 432 k-points, spin-polarised): from 7 s (2 steps) to 12 s (3 steps) on 16 vCPUs (AMD EPYC), summing to 47 s.", "r²SCAN+U single point with band energies, 3 runs (10 atoms, 432 k-points, bands at 53 k-points, spin-polarised): 7 to 8 s each on 16 vCPUs (AMD EPYC), summing to 22 s.", "Together these used 18 vCPU-minutes."]}}